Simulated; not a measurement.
{"formula": "K2CdSbH", "space_group": "P2_1/m", "property": "band gap", "method": {"name": "HSE06, without phonons or spin–orbit coupling, but for the values that name the coupling", "program": "dft", "known_error": "In our tests on 150 semiconductors to which it gave 1 to 4 eV, HSE06 missed the measured gap by 0.3 eV on average, and was up to about 1 eV too narrow in ionic ones."}, "notes": ["The change that spin–orbit coupling makes to the gap is from HSE06 made self-consistent with it.", "In our tests on 16 gaps under 4 eV, HSE06 with the coupling was 0.2 eV narrower than measured on average, and it can be 1 eV narrower in an ionic crystal.", "Coordinates of k are in the reciprocal axes of the conventional cell."], "structure": {"cell": {"a": 7.424, "b": 4.794, "c": 8.306, "beta": 107.92}, "sites": [["K", "2e", 0.1242, 0.25, 0.3682], ["K", "2e", 0.2511, 0.25, 0.9509], ["Cd", "2e", 0.5795, 0.25, 0.6773], ["Sb", "2e", 0.6364, 0.25, 0.3273], ["H", "2e", 0.8307, 0.25, 0.8356]], "relaxed_in": "r²SCAN+rVV10", "starting_structure": "a calculated one from the Alexandria database"}, "values": {"band_gap_eV": 1.51, "gap_type": "indirect", "valence_top_at": "zone-boundary point k = (0, 0, 0.5)", "conduction_bottom_at": "zone-boundary point k = (0.5, 0, 0)", "least_direct_gap_eV": 1.56, "least_direct_gap_at": "zone-boundary point k = (0.5, 0, 0)", "band_gap_with_spin_orbit_eV": 1.44, "gap_type_with_spin_orbit": "indirect, but nearly direct", "least_direct_gap_with_spin_orbit_eV": 1.46}, "ground_state": {"method": "r²SCAN+rVV10", "program": "dft", "energy_above_hull_meV_per_atom": 2, "band_gap_eV": 1.21, "band_gap_with_spin_orbit_eV": 1.14, "magnetic_order": "none"}, "run_times": {"this_property": ["HSE06 single point with band energies, 2 runs (10 atoms): 9 s (18 k-points, bands at 2 k-points) and 24 s (54 k-points, bands at 4 k-points) on 16 vCPUs.", "HSE06+SOC single point with band energies (10 atoms, 18 k-points, bands at 2 k-points): 2.0 min on 16 vCPUs (Intel Xeon).", "Together these used 40 vCPU-minutes."]}}